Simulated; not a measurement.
{"formula": "K2CdCl3F", "space_group": "Immm", "property": "effective masses", "method": {"name": "r²SCAN+rVV10 without spin–orbit coupling or phonons, as the bare bands' conductivity masses, averaged over each edge's carriers at 300 K", "program": "The DFT code and BoltzTraP2 26.3.1", "known_error": "In our tests against HSE06 with spin–orbit coupling, r²SCAN's mean masses were 8% off for the electrons of 12 semiconductors and 13% off for the holes of nine, which were mostly too light."}, "notes": ["A carrier's mass is the harmonic mean over directions.", "The distance to the next band is the least at one k-point, among the states within 0.1 eV of the edge.", "Coordinates of k are in the reciprocal axes of the conventional cell.", "The remaining notes are on the crystal's structure and ground state.", "The gap of a halide in r²SCAN+rVV10 is typically 25 to 35% too narrow, by our tests."], "structure": {"cell": {"a": 4.356, "b": 5.111, "c": 15.972}, "sites": [["K", "4i", 0, 0, 0.3569], ["Cd", "2a", 0, 0, 0], ["Cl", "2d", 0.5, 0, 0.5], ["Cl", "4i", 0, 0, 0.1647], ["F", "2b", 0, 0.5, 0.5]], "relaxed_in": "r²SCAN+rVV10", "starting_structure": "a calculated one from the Alexandria database"}, "values": {"electron_mass_mₑ": 0.48, "electron_masses_by_direction_mₑ": {"along b": 0.39, "along a": 0.52, "along c": 0.59}, "electron_density_of_states_mass_mₑ": 0.48, "effective_density_of_conduction_states_at_300_K_per_cm3": 8.4e+18, "conduction_bottom_at": "Γ", "distance_to_the_next_conduction_band_eV": 2.06, "hole_mass_mₑ": 1.4, "hole_masses_by_direction_mₑ": {"along b": 0.56, "along a": 4.1, "along c": 26}, "hole_density_of_states_mass_mₑ": 3.6, "effective_density_of_valence_states_at_300_K_per_cm3": 1.7e+20, "valence_top_at": "zone-boundary point k = (0.5, 0.5, 0)", "distance_to_the_next_valence_band_eV": 0.08}, "ground_state": {"method": "r²SCAN+rVV10", "program": "dft", "energy_above_hull_meV_per_atom": 35, "magnetic_order": "none"}, "run_times": {"this_property": ["r²SCAN+rVV10 single point with band energies, 2 runs (7 atoms, 64 k-points): 6 s (bands at 1 k-point) and 21 s (bands at 59 k-points) on 4 vCPUs (Intel Xeon).", "r²SCAN+rVV10 single point with band energies, 5 runs (7 atoms, 64 k-points): from 6 s (bands at 260 k-points) to 18 s (bands at 320 k-points) on 16 vCPUs, summing to 48 s.", "BoltzTraP2, band interpolation and Boltzmann transport (7 atoms, 4 bands, 796 irreducible k-points): 22 s on 4 vCPUs (AMD EPYC).", "Together these used 16 vCPU-minutes."]}}